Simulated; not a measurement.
{"formula": "BaBiO3", "space_group": "R3", "property": "relaxed structure and formation energy", "method": {"name": "r²SCAN", "program": "dft", "known_error": "On oxides and halides in our tests, it missed measured formation enthalpies by 0.07 eV per atom and volumes by 1% on average. Its competing phases and elements may have used any of our builds. Put on one zero, their energies agreed within 0.13 meV per atom in nine of ten, but about one magnetic run in fifty ended in another state."}, "notes": ["A learned potential took the relaxation's first steps, and DFT finished it. No distortion of lower symmetry was looked for, except any that an order of spins or orbitals brings, so the crystal may be unstable against one.", "The values with spin–orbit coupling rest on a further run, with no atom moved. All the others leave it out. In our tests on four compounds of Pb, formation energies lay 0.12 eV per atom below measured enthalpies on average without the coupling, and 0.03 below with it.", "The hull is built from a list of measured and predicted phases of these elements, in the same method. Most of those were relaxed by a learned potential and then loosely by DFT, which in a few left the potential's cell as it was.", "Without spin–orbit coupling, which lowers free atoms of Tl, Pb, Bi and Po, the cohesive energy is too high.", "A label such as Ba1 counts that element's sites, in the structure's order.", "The formation energy is relative to bcc Ba, rhombohedral Bi and O₂ molecules.", "The gap in r²SCAN is typically 20 to 30% too narrow, by our tests."], "values": {"formation_energy_eV_per_atom": -1.903, "energy_above_hull_meV_per_atom": 91, "cohesive_energy_eV_per_atom": 4.47, "band_gap_eV": 2.0, "gap_is_direct": false, "least_direct_gap_eV": 2.08, "density_g_per_cm3": 7.21, "volume_Å3_per_atom": 18.17, "magnetic_order": "none", "formation_energy_with_spin_orbit_eV_per_atom": -1.808, "band_gap_with_spin_orbit_eV": 1.99, "least_direct_gap_with_spin_orbit_eV": 2.06, "dimensions_of_bonding": 3, "is_polar": true, "nearest_neighbours_Å": {"Bi–O": 2.13, "Ba–O": 2.54}, "neighbours": {"Ba1": "6 O (3 at 2.66 and 3 at 2.87 Å) [3 more O at 3.70 Å]", "Ba2": "6 O (3 at 2.54 and 3 at 2.80 Å) [BaO₆ octahedron, uneven bonds, angles 70 to 103°]", "Bi1": "6 O at 2.39 Å", "Bi2": "6 O (3 at 2.13 and 3 at 2.14 Å) [BiO₆ octahedron, angles 81 to 98°]", "O1": "2 Bi at 2.13 and 2.39 Å and 2 Ba at 2.54 and 2.87 Å", "O2": "2 Bi at 2.14 and 2.39 Å (103° apart) and 2 Ba at 2.66 and 2.80 Å"}, "shortest_distances_of_other_pairs_Å": {"Bi–Bi": 3.56, "Ba–Bi": 3.6, "Ba–Ba": 3.74}, "lowest_mixture_of_other_formulas": [{"formula": "Ba13Bi11O36", "space_group": "P-1", "share_of_atoms": 0.923, "formation_energy_eV_per_atom": -2.031, "structure_is_from": "the Materials Project"}, {"formula": "Bi2O3", "space_group": "P2_1/c", "share_of_atoms": 0.077, "formation_energy_eV_per_atom": -1.284, "structure_is_from": "the Materials Project"}], "energy_above_that_mixture_meV_per_atom": 70}, "measured": ["Measured on BaBiO3 (orthorhombic): density 7.88 g/cm³.", "Measured on BaBiO3 (C2/m): volume 16.42 Å³/atom (diffraction).", "Measured on BaBiO3 (C2/m): volume 16.35 Å³/atom (diffraction)."], "structure": {"cell": {"a": 6.119, "c": 16.812}, "sites": [["Ba", "3a", 0, 0, 0], ["Ba", "3a", 0, 0, 0.2595], ["Bi", "3a", 0, 0, 0.4737], ["Bi", "3a", 0, 0, 0.7827], ["O", "9b", 0.0659, 0.3884, 0.5281], ["O", "9b", 0.0804, 0.7446, 0.3841]], "relaxed_in": "r²SCAN", "before_relaxation": {"source": "a calculated one from the Alexandria database", "space_group": "R3", "cell": {"a": 6.192, "c": 17.111}, "sites": [["Ba", "3a", 0, 0, 0], ["Ba", "3a", 0, 0, 0.2594], ["Bi", "3a", 0, 0, 0.4733], ["Bi", "3a", 0, 0, 0.7842], ["O", "9b", 0.0678, 0.3828, 0.5302], ["O", "9b", 0.0752, 0.7414, 0.3855]]}}, "notes_on_the_results": {"notes": ["Through its 6 O, each Ba shares a face with 1 Bi, edges with 3 Ba, and corners with 9 Bi. Through its 6 O, each Bi shares a face with 1 Ba, edges with 3 Bi, and corners with 9 Ba.", "The crystal lies 91 meV per atom above another structure of this formula, a measured one (COD 2100570) in space group C2/m. That structure has a formation energy of −1.995 eV per atom and 16.6 Å³ per atom, and is listed with 10 atoms in its primitive cell. On its own mesh of k-points, that structure's gap is 0.3 eV in r²SCAN (a full calculation, which looks between those k-points, may find it up to 1 eV narrower, or closed).", "No moments survive from a start with parallel spins.", "The band gap is indirect, from a point near k = (0.61, −0.29, 0.72) to the zone-boundary point k = (0, 0.5, 1). The least direct gap lies at a point near k = (0.56, −0.42, 0.96). Here k is in the reciprocal axes of the conventional cell."]}, "run_times": {"relaxation_and_ground_state": ["The learned potential PET-MAD, first guess at the structure, which DFT may not use (10 atoms): 10 s on 4 vCPUs (AMD EPYC).", "r²SCAN single point, 3 runs (10 atoms): from 13 s (50 k-points) to 28 s (6×6×6 k-mesh) on 4 vCPUs (Intel Xeon), summing to 65 s.", "r²SCAN relaxation (10 atoms, 4×4×4 k-mesh, 9 steps): 30 s on 4 vCPUs (Intel Xeon).", "r²SCAN single point with band energies, 2 runs (10 atoms, 4×4×4 k-mesh): 21 s (bands at 53 k-points) and 33 s (bands at 81 k-points) on 4 vCPUs (Intel Xeon).", "r²SCAN+SOC single point with band energies (10 atoms, 50 k-points, bands at 12 k-points): 9 s on 16 vCPUs (Intel Xeon).", "Together these used 13 vCPU-minutes."]}}